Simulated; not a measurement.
{"formula": "PbNb3S6", "space_group": "P6_3/mcm", "property": "surface energy and work function", "of": {"face": "(1 0 -1 1)", "terminations": ["S, with Nb at 0.50 Å, S at 0.79 Å and S at 1.00 Å beneath it as cut", "S, with Nb at 0.51 Å, S at 0.82 Å and Pb at 0.91 Å beneath it as cut"]}, "method": {"name": "r²SCAN on a slab", "program": "dft", "known_error": "In our r²SCAN tests, work functions were 0.2 eV too low on average and up to 0.7 (37 faces of 16 crystals), and five elements' mean surface energies within 21% of measurement; compounds' are untested."}, "notes": ["The surface stress is rough: in our test on one face of a metal, it went from 0.8 to 1.9 N/m with the mesh and the thickness.", "The cut isn't flat, but goes round some atoms.", "The slab's two sides differ, so its energy and stress are their means, and any pair of numbers is in the order of the terminations.", "The slab is bare and stoichiometric. A learned potential (PET-OMat) chose its cut and starting positions, from which r²SCAN relaxed it, with its middle held. A reconstruction may have been missed, and no other thickness was tried.", "The values leave out spin–orbit coupling."], "structure": {"cell": {"a": 5.842, "c": 14.881}, "sites": [["Pb", "2b", 0, 0, 0], ["Nb", "2a", 0, 0, 0.25], ["Nb", "4c", "1/3", "2/3", 0.25], ["S", "12k", 0.3359, 0, 0.1462]], "relaxed_in": "r²SCAN", "starting_structure": "a calculated one from the Materials Project", "slab": {"atoms": 60, "thickness_A": 14.4, "surface_cell": {"a": 5.84, "b": 15.99, "gamma": 79.5}}}, "values": {"mean_surface_energy_J_per_m2": 1.16, "work_function_eV": [4.36, 4.1], "mean_tensile_surface_stress_averaged_over_directions_N_per_m": 0.2, "outer_atoms_move_out_from_slab_middle_A": [{"S": -0.01}, {"S": 0.12}]}, "ground_state": {"method": "r²SCAN", "program": "dft", "energy_above_hull_meV_per_atom": 0, "magnetic_order": "none"}, "notes_on_the_results": {"notes": ["The cut breaks 8.7 Nb–Nb (3.37 Å), 8.7 Nb–S (2.48 to 2.50 Å) and 3.3 Pb–S (2.93 Å) bonds per nm², for the two new faces together.", "Another cut of this face gives 1.14 J/m², as the mean of its two sides."]}, "run_times": {"this_property": ["The learned potential PET-OMat, first guess at the structure, which DFT may not use (20 atoms): 8 s on 4 vCPUs (AMD EPYC).", "The learned potential PET-OMat, screening and relaxations of candidate slabs, 4 runs: from 61 s (at most 112 atoms, 1 face) to 4.1 min (at most 200 atoms, 2 faces) on 16 vCPUs, summing to 9.5 min.", "r²SCAN relaxation in a fixed cell, 4 runs (cell with vacuum): from 54 s (60 atoms, 21 k-points, 6 steps) to 4.5 min (60 atoms, 21 k-points, 7 steps) on 16 vCPUs (Intel Xeon), summing to 11 min.", "r²SCAN single point, 7 runs: from 47 s to 4.2 min (both of those: 60 atoms, 40 k-points, cell with vacuum) on 16 vCPUs (Intel Xeon), summing to 14 min.", "Together these used 9.2 vCPU-hours.", "These runs were for 4 cuts of its faces together."]}}